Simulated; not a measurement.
{"formula": "Ag2In2TeSe3", "space_group": "C2", "property": "point defect", "of": {"defect": "In vacancy"}, "method": {"name": "r²SCAN+rVV10 supercell at one k-point, searched from several starting structures in PBEsol, corrected for its size, and set against HSE06's band edges", "program": "VASP 6.6.1, with our DFT code for the band edges and the permittivity, and pydefect 0.10.1 for the correction"}, "notes": ["At a charge of −1 or above, the vacancy's holes can bond the anions around it in many ways. So further starting structures brought those anions together, or moved one towards the empty site. The most promising new structures, if any, were also relaxed in r²SCAN+rVV10, and count where it finds them clearly lower. A still lower one isn't ruled out.", "The remaining notes are on the crystal's structure and ground state.", "r²SCAN+rVV10 puts Cu's and Ag's filled d levels too high, so such a compound's gap is typically 0.6 to 1.1 eV too narrow, and can close."], "caution": "Some of these results are doubtful; see the notes after them.", "values": {"host_band_gap_eV": 0.93, "stable_charges": [1, -1], "further_charges_may_be_stable": true, "transition_levels": [{"charges": "+1/-1", "above_valence_band_eV": 0.18, "below_conduction_band_eV": 0.75}], "formation_energy_with_fermi_level_at_valence_band_top_eV": {"+1": 2.27, "0": 2.49, "-1": 2.62, "-2": 3.71, "-3": 4.56}, "formation_energy_with_fermi_level_in_mid_gap_eV": 2.16, "growth_for_these_energies": {"favours_the_defect": "most", "chemical_potentials_from_elements_at_0_K_eV": {"In": -1.18}, "in_equilibrium_with": ["the phases into which the crystal would decompose, in its place", "elemental Te", "solid AgInTe₂ from the Materials Project", "solid Ag₂Te from our own calculations"]}, "opposite_growth": {"chemical_potentials_from_elements_at_0_K_eV": {"In": -0.81}, "in_equilibrium_with": ["the phases into which the crystal would decompose, in its place", "elemental Ag", "solid AgInTe₂ from the Materials Project", "solid Ag₂Te from our own calculations"], "adds_to_formation_energy_eV": 0.37}, "capture_of_a_carrier": {"charge_before": 1, "captures": "electron", "zero_phonon_line_eV": 0.7, "relaxation_energy_eV": 0.97, "mean_phonon_energy_meV": 11, "huang_rhys_factor": 90.3, "classical_barrier_to_nonradiative_capture_eV": 0.02, "emission_peak_if_radiative_eV": null, "emission_width_at_300_K_eV": null}}, "structure": {"cell": {"a": 13.485, "b": 6.165, "c": 6.248, "beta": 116.81}, "sites": [["Ag", "4c", 0.1331, 0, 0.8679], ["In", "4c", 0.1272, 0.5196, 0.3848], ["Te", "2a", 0, 0.2526, 0], ["Se", "2b", 0, 0.7603, 0.5], ["Se", "4c", 0.2507, 0.2659, 0.7412]], "relaxed_in": "r²SCAN+rVV10", "starting_structure": "a calculated one from the Open Quantum Materials Database"}, "ground_state": {"method": "r²SCAN+rVV10", "program": "our DFT code", "energy_above_hull_meV_per_atom": 8, "magnetic_order": "none"}, "notes_on_the_results": {"notes": ["Charges from +1 to −3 were calculated, in a supercell of 48 atoms whose images lie 11.5 Å apart. There, at one mean-value k-point, away from Γ, VASP relaxed 36 defect structures with PBEsol, and then, with r²SCAN+rVV10, the best at each charge that the defect held. A relaxation stops, often at its first step in the second functional, once it is predicted to gain under 4 meV more in the first or 8 meV in the second, and that gain is counted. One that runs out of steps may have up to 50 meV left. The size correction (after Kumagai and Oba) uses a static permittivity of 10.2 to 10.9 by axis, from our DFT code's perturbation theory with r²SCAN. That functional gives this crystal a direct gap of only 0.44 eV, so the permittivity is a rough one, from a coarse k-mesh that avoids the points of high symmetry.", "Aligned by the mean electrostatic potential, HSE06's valence-band top lies 0.32 eV below r²SCAN+rVV10's, and its conduction-band bottom 0.22 eV above r²SCAN+rVV10's, whose gap is 0.39 eV with the supercell's settings. These values leave out spin–orbit coupling, which narrows the ground state's gap by 0.08 eV. Unless it is said below, a deep level stays put while those edges move, so its depth changes by that edge's shift.", "The level (+1/−1) takes more than one electron at once, but there the charge 0 lies 0.04 eV higher, so near that a negative U isn't shown.", "At a charge of −1, one Te atom nearby moves 1.0 Å towards the site, and then has 1 Se at 2.64 Å, 1 Ag at 2.74 Å and 1 In at 2.84 Å. At a charge of +1, one Te atom nearby moves 2.0 Å towards the site, and then has 2 Se at 2.64 Å and 1 In at 3.07 Å.", "At a charge of −3 it or the atoms near it can rearrange, but the best such structure that was found misses being stable by 0.08 eV where it comes nearest: its 3 nearest Se (at first 2.61 Å away) move about 0.3 Å inwards, and its nearest Te (at first 2.78 Å away) moves about 0.5 Å inwards.", "These energies put the crystal 8 meV per atom above its competing phases of other formulas, which is within the functional's error, so it is taken as level with them, which narrows the chemical potentials' range or fixes them.", "At a charge of +1 the defect can capture an electron from the conduction-band bottom, which frees 0.70 eV. The atoms then move, by 22.9 amu^½ Å in mass-weighted distance, and give 0.97 eV to phonons, which is more than that, so it gives off no light. Of that relaxation, 0.05 eV is the correction for the cell's size, mostly for the ions' polarisation beyond it. The motion and its forces are only those within the cell. By the forces that set off that motion, the phonons' mean energy is 11 meV, and so the Huang–Rhys factor is 90. The two states' parabolas cross 0.02 eV up, which is the classical barrier to capture without light. Any error in HSE06's gap passes into these energies. This capture is at the level (+1/0), 0.22 eV above the valence-band top and 0.70 eV below the conduction-band bottom. That isn't among the levels above, since the state at a charge of 0 misses being stable by 0.04 eV where it comes nearest. In that state, with one unpaired electron and 32% of the atoms' spin on two Se, its 3 nearest Se (at first 2.61 Å away) move by 0.2 to 0.6 Å inwards, and its nearest Te (at first 2.78 Å away) moves about 0.85 Å inwards, and one Se and one Te have formed a bond of 2.64 Å. Stiff modes rule the phonons' mean energy, so the Huang–Rhys factor is a lower bound. In our tests in GaN, this method's emission peaks were 0.15 to 0.9 eV too low.", "With the Fermi level at the conduction-band bottom, Ag on In's site and a distant vacancy of Ag together cost 0.9 eV less, so there this vacancy may turn into such a pair.", "At a charge of −2, where it isn't stable, the last carriers may be the band's own, which only so small a cell holds near the defect. The size correction reaches 2.1 eV, so the energy at a charge of −3 is less sure. Only the nearest neighbours are listed, so longer bonds may be left out."], "on_the_method": {"known_error": "This sort of defect wasn't checked systematically, but donors' levels deeper than 0.1 eV were 0.4 eV from measured ones on average, and anion vacancies' 0.6 eV; formation energies were 0.5 eV off for Schottky and Frenkel pairs, nearly all in halides, and a like calculation of neutral oxygen vacancies was 0.8 eV off."}}, "run_times": {"this_property": ["Our DFT code, r²SCAN single point, 2 runs (8 atoms): 10 s (36 k-points) and 22 s (180 k-points) on 4 vCPUs (AMD EPYC).", "Our DFT code, r²SCAN single point with band energies (8 atoms, 96 k-points, bands at 180 k-points): 14 s on 16 vCPUs (AMD EPYC).", "Our DFT code, r²SCAN single point with band energies, 3 runs (8 atoms, 96 k-points): from 13 s (bands at 6 k-points) to 16 s (bands at 15 k-points) on 4 vCPUs (AMD EPYC), summing to 43 s.", "Our DFT code, HSE06 single point with band energies (8 atoms, 75 k-points, bands at 1 k-point): 2.5 min on 16 vCPUs (AMD EPYC).", "Our DFT code, HSE06 single point (8 atoms, 75 k-points): 1.9 min on 16 vCPUs (AMD EPYC).", "Our DFT code, r²SCAN single point with band energies (8 atoms, 75 k-points, bands at 4 k-points): 13 s on 4 vCPUs (AMD EPYC).", "Our DFT code, r²SCAN DFPT permittivity and Born charges with their ground state (8 atoms, 32 k-points): 1.9 min on 16 vCPUs (AMD EPYC).", "Our DFT code, r²SCAN DFPT Γ-point phonons with their ground state (8 atoms, 32 k-points): 12 min on 16 vCPUs (AMD EPYC).", "pydefect, finite-size charge corrections, 42 runs: 2 to 3 s each on 4 vCPUs, summing to 91 s.", "Its runs, timed or not, include those on the perfect crystal, and any on an element, but not those behind its hull of competing phases."]}}